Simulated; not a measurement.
{"formula": "Zr5Co4", "space_group": "C2/m", "property": "orbital make-up of the electronic states", "method": {"name": "r²SCAN, with Löwdin's projections of the states", "program": "our DFT code", "known_error": "In our tests on 61 crystals, our DFT code and VASP agreed within 0.05 eV on a centre and 1 point on a share nine times in ten, but another choice of orbitals often changes a share by 10 to 60% of itself, and typically moves a centre by 0.1 eV, or by 0.3 for an early metal's d and 0.7 for a metal's p."}, "notes": ["Our DFT code projects the states on free atoms' orbitals, made orthogonal by Löwdin's method, and our own script averages over energy, so counts and shares are approximate.", "A shell's centre is the mean energy of the middle 80% of its filled states, over all its element's atoms, and its marks are the means around their 10% and 90% points. Its count includes its share of the bonds, so a formally empty shell has one too.", "Energies are from the Fermi level, and states are counted down to −12 eV, or −17 for Zr 4d. A shell may have gaps between its marks, so its centre is a mean and needn't be a level. Weight in a distant band can pull a mark far out, and the centre too.", "Densities of states are of both spins, and are converged to about 5%, except beside narrow peaks and in dips. Those at the Fermi level are averaged over about 0.1 eV, so beside a steep edge they take in its tail.", "The rest of the states lies in shells that aren't named, such as most elements' outer s, or in no orbital, as between the atoms. Most metals' empty p shells aren't projected on, so their neighbours' counts and shares take in part of that weight.", "The remaining notes are on the crystal's structure and ground state.", "r²SCAN puts the magnetic metals Cr, Fe and Co too low in energy beside many of their compounds, so one that has been made can seem unstable, most of all where that element is among its competing phases."], "caution": "The crystal's structure or ground state is in some doubt; see the notes after the results.", "structure": {"cell": {"a": 9.472, "b": 4.028, "c": 8.605, "beta": 110.63}, "sites": [["Zr", "2a", 0, 0, 0], ["Zr", "4i", 0.1133, 0, 0.3993], ["Zr", "4i", 0.241, 0, 0.8206], ["Co", "4i", 0.3835, 0, 0.3834], ["Co", "4i", 0.4516, 0, 0.1463]], "relaxed_in": "r²SCAN", "starting_structure": "a calculated one from the Alexandria database"}, "values": {"filled_shells": {"Zr 4d": {"electrons_per_atom": 3.1, "centre_eV": -2.08, "lower_mark_eV": -3.7, "upper_mark_eV": -0.4}, "Co 3d": {"electrons_per_atom": 7.9, "centre_eV": -1.95, "lower_mark_eV": -3.1, "upper_mark_eV": -0.8}}, "states_at_the_fermi_level_per_eV_per_atom": 1.02, "mean_states_per_eV_per_atom_in_ranges_from_the_fermi_level": {"−1.5 to 0 eV": 1.3, "−0.3 to 0 eV": 0.98, "0 to 0.3 eV": 1.01, "0 to 1.5 eV": 1.06}, "shares_at_the_fermi_level_percent": {"Zr 4d": 53, "Co 3d": 34, "the rest": 13}, "states_at_the_fermi_level_per_eV_per_atom_of_its_element": {"Zr 4d": 0.97, "Co 3d": 0.78}}, "ground_state": {"method": "r²SCAN", "program": "our DFT code", "energy_above_hull_meV_per_atom": 153, "magnetic_order": "antiferromagnetic", "kind_of_order_is_decided_in_this_method": false}, "notes_on_the_results": {"notes": ["Within 1.5 eV of the Fermi level the density of states, per eV and atom and averaged over about 0.1 eV, is highest (2.10) at −1.30 eV. Within 1.5 eV of the Fermi level it is lowest (0.82) at −0.70 eV.", "The remaining notes are on the crystal's structure and ground state.", "Started from a learned potential's guess instead, DFT relaxes the crystal into another form, with space group C2/m and 17.06 Å³ per atom, which is 5 meV per atom lower, and which the energy above the hull doesn't count.", "The magnetic order is undecided, since the lowest states are too close to rank with confidence. DFT often gives a metal weak moments that the real one lacks, so this one's may not be real."]}, "run_times": {"this_property": ["Our DFT code, r²SCAN single point with density of states (18 atoms, 180 k-points, 1,024-point k-mesh for the density of states, spin-polarised): 6.3 min on 16 vCPUs (Intel Xeon)."]}}